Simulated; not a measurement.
{"formula": "C4H12ORe", "space_group": "C2/c", "property": "band gap", "method": {"name": "HSE06, without phonons or spin–orbit coupling", "program": "dft", "known_error": "In our one test on a magnet of a 4d or 5d metal HSE06's gap was about 2 eV wider than the measured one, and in 44 magnetic insulators of 3d metals it missed by 0.7 eV on average."}, "notes": ["Whether the gap is direct is judged in the zone of the magnetic cell, which is twice as large as the crystal's primitive cell and folds its bands.", "Excitations within a partly filled d shell can absorb light far below this gap.", "Spin–orbit coupling, which is left out, may change this gap.", "An atomic sphere holds only a third to three quarters of a 4d or 5d ion's spin.", "The remaining notes are on the crystal's structure and ground state.", "The magnetic orders were compared without spin–orbit coupling, which is strong on Re, and can change which is lowest.", "r²SCAN+rVV10 can choose the wrong magnetic order, or give one to a crystal that really has none."], "structure": {"cell": {"a": 10.712, "b": 5.43, "c": 10.634, "beta": 90.44}, "sites": [["Re", "4e", 0, 0.1058, 0.25], ["H", "8f", 0.0442, 0.2237, 0.4942], ["H", "8f", 0.1007, 0.4573, 0.3929], ["H", "8f", 0.1387, 0.4555, 0.1462], ["H", "8f", 0.1613, 0.1769, 0.0625], ["H", "8f", 0.188, 0.1825, 0.4127], ["H", "8f", 0.242, 0.2273, 0.2078], ["C", "8f", 0.0937, 0.2583, 0.4065], ["C", "8f", 0.1547, 0.2576, 0.1564], ["O", "4e", 0, 0.7937, 0.25]], "relaxed_in": "r²SCAN+rVV10", "starting_structure": "a measured one from the Crystallography Open Database"}, "values": {"band_gap_eV": 3.34, "gap_type": "indirect", "least_direct_gap_eV": 3.39, "band_gap_with_spin_orbit_eV": null, "sizes_of_the_largest_moments_within_atomic_spheres_μB": {"Re": 0.38}}, "ground_state": {"method": "r²SCAN+rVV10", "program": "dft", "energy_above_hull_meV_per_atom": 215, "band_gap_eV": 2.14, "band_gap_with_spin_orbit_eV": 2.1, "magnetic_order": "antiferromagnetic"}, "notes_on_the_results": {"notes": ["HSE06 with spin–orbit coupling isn't set up here for magnets. The change that the coupling makes in r²SCAN+rVV10 would leave a gap of 3.30 eV, but what it does to this partly filled shell there needn't hold in HSE06.", "The remaining notes are on the crystal's structure and ground state.", "Its volume ends 6% smaller than in the measured structure from which it began. The calculation leaves out thermal and zero-point expansion."]}, "run_times": {"this_property": ["HSE06 single point with band energies (72 atoms, 12 k-points, bands at 5 k-points, spin-polarised): 44 s on 32 vCPUs (AMD EPYC)."]}}